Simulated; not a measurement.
{"subject": "Diffusion of one Rh adatom on Si(100)-(2×1), with one Cl on each dimer atom", "series": ["Adatoms on Si(100)-(2×1), with one Cl on each dimer atom, in which the adatom changes"], "substrate": "The cell has Cl₈H₁₆Si₅₆ and one adatom, in 10.87 × 10.87 Å at 90°, and is 26.4 Å high. The slab was cut from the bulk crystal, with 7 atomic layers and an H-capped back. The lowest 2 layers and their H are held. Its lattice constants are r²SCAN+rVV10's. The clean slab was relaxed in each semilocal method, also from one random shake, which found nothing lower by over 0.02 eV.", "method": {"r²SCAN+rVV10": "Plane-wave PAW in the DFT code, with a cutoff of 510 eV (the middle of a smooth one), 2 × 2 k-points shifted off Γ, Gaussian smearing of 0.01 eV extrapolated to zero, and a dipole correction. Spin is collinear, with a free moment. Each site and saddle is converged to 0.03 eV/Å on DFT's own forces, and each saddle's DFT curvature along its path is negative or nearly zero, unless a doubt says otherwise. Forces had an SCF tolerance of 1e-6 eV an atom, which is looser than the default. Each energy had the default, and the program's search for lower electronic states.", "rev-vdW-DF2": "Converged in the same way in the same cell, with a cutoff of 510 eV. r²SCAN+rVV10's points didn't give its barriers, so it had a search of its own, from those paths.", "PBEsol": "Converged in the same way in the same cell, with a cutoff of 510 eV. r²SCAN+rVV10's points didn't give its barriers, so it had a search of its own, from those paths.", "HSE06+D3(BJ)": "Single points on r²SCAN+rVV10's structures, at 510 eV, with the search for lower electronic states. D3 has its published weights, under which its coefficients can jump along a path, so the barriers are HSE06's without it. Only each route's highest saddle was repeated.", "search": "The learned potential PET-MAD-S v1.6.0, corrected to this case's 95 r²SCAN+rVV10 points, proposed the structures. From 14 unlike places it found 5 sites and traced 7 paths between sites. Exchange with the surface's atoms isn't covered. Every energy here is DFT's, but which sites a saddle joins, and the stability of each point in other directions, rest on that corrected potential. Two uncorrected potentials also relaxed starts on and between the surface's caps. DFT tried 3 proposals of theirs, which gave a site under the lowest until then. One more round let routes stop at minima beneath the surface that lie above the lowest site, and gave no clearly lower route on the corrected potential.", "left_out": "The energies have no zero-point or thermal part, and no spin–orbit coupling. The cell is neutral, and the surface has no defects but those named."}, "known_errors": ["Against 87 measured barriers on flat faces, mostly of metals, r²SCAN+rVV10's median error is 26% (0.08 eV), more often too high than too low, which misses our mark of 20%. Between cases that share an adatom or a substrate and differ by over 0.1 eV, it has the right order in 169 of 186 pairs, with a mean error of 47% of the mean difference. The measurements have errors too, and those of different laboratories sometimes differ severalfold. Only 9 of them aren't on metals (Ge(001), Si(001), TiO2(110), graphene), and there the median error is 31% (0.09 eV), or 26% in PBEsol.", "Against 26 measured adsorption energies of metal atoms, nearly all on metals, r²SCAN+rVV10's median error is 26% (0.53 eV; always guessing the measured median gives 15%), and it binds too strongly in 21. That misses our mark of 10%.", "A harder search from other starts, begun on another potential, was made for 19 random cases of this sort (4 slower ones, on the less symmetric faces above all, had not ended, and may do worse). It changed 1 of 18 barriers by over 0.03 eV (+0.12 eV), and 3 more had a value in only one of the searches. Rearranged structures are only met by chance, and it met one over 0.1 eV below the usual search's lowest in 4 of those cases. In one its lowest site was 0.1 eV (3%) lower.", "Thicker or wider slabs of this sort weren't tried with an adatom."], "meanings": "An adsorption energy is from the clean slab and the free atom, and is negative where the atom binds. A barrier for hopping is the highest saddle on the lowest route that was found from the adatom's lowest site to a copy of it, less that site's energy. A structure counts as rearranged, and not as a site, if an atom of the slab has left its place, or if the adatom lies over 2 Å below where it would touch the slab from above (by covalent radii). The capping Cl isn't counted in that height, so a site may lie between the caps or under them. At a site no such Cl has come off the slab.", "doubts": ["Some of these results are doubtful; see the notes after them."], "energies_eV": {"adsorption energy": {"r²SCAN+rVV10": -4.696, "rev-vdW-DF2": -4.931, "HSE06+D3(BJ)": -4.323}, "adsorption energy in the rearranged structure": {"r²SCAN+rVV10": -4.953}}, "not_found": ["The barrier for hopping in the easiest direction isn't given in r²SCAN+rVV10, as the site from which it counts proved to be no minimum in r²SCAN+rVV10, and leads down into the rearranged structure.", "The barrier for hopping in the easiest direction isn't given in rev-vdW-DF2, as the site from which it counts proved to be no minimum in r²SCAN+rVV10, and leads down into the rearranged structure.", "The barrier for hopping in the easiest direction isn't given in PBEsol, as the site from which it counts proved to be no minimum in r²SCAN+rVV10, and leads down into the rearranged structure.", "The barrier for hopping in the easiest direction isn't given in HSE06, as the site from which it counts proved to be no minimum in r²SCAN+rVV10, and leads down into the rearranged structure.", "rev-vdW-DF2 has no barrier for hopping in any other direction, as it didn't converge on a saddle at the top of the path.", "The barrier for hopping in any other direction isn't given in r²SCAN+rVV10, as the site from which it counts proved to be no minimum in r²SCAN+rVV10, and leads down into the rearranged structure.", "The barrier for hopping in any other direction isn't given in PBEsol, as the site from which it counts proved to be no minimum in r²SCAN+rVV10, and leads down into the rearranged structure.", "The barrier for hopping in any other direction isn't given in HSE06, as the site from which it counts proved to be no minimum in r²SCAN+rVV10, and leads down into the rearranged structure.", "The adsorption energy isn't given in PBEsol. Near r²SCAN+rVV10's site it converged to -6.11 eV, in a structure that its search didn't count as a site, and the lowest one that it did count has -5.40 eV."], "agreement_between_methods": ["The adsorption energy spans 0.608 eV among these 3 methods, or 13% of their mean size.", "They agree on the sign of each energy that more than one of them gives."], "sites_and_saddles_in_r²SCAN+rVV10": {"stationary point that is probably a saddle": {"nearest_neighbours_A": "2 Si at 2.35, 1 Si at 2.53, 1 Si at 2.75, 3 Si at 2.76", "height_over_the_clean_slab's_outermost_atom_A": -3.28, "most_displaced_atom_of_the_slab": "Si, by 0.14 Å", "adatom's_Bader_charge_e": -0.5, "adatom's_Hirshfeld_moment_muB": 0.45, "cell's_moment_muB": 1.0, "highest_filled_and_lowest_empty_level_at_the_sampled_k_points_from_the_vacuum_eV": {"r²SCAN+rVV10": [-5.93, -5.46], "HSE06+D3(BJ)": [-6.29, -5.18]}, "atoms_around_the_adatom_A": "Rh 0.00 0.00 0.00; Si 1.43 1.42 -1.21; Si -1.42 -1.43 -1.21; Si 0.00 0.00 -2.53; Si -0.02 2.75 0.15; Si -2.75 0.02 0.15; Si 2.76 -0.03 0.15; Si 0.03 -2.76 0.15; Si -1.81 1.81 1.38; Si 1.82 -1.82 1.38; Cl -1.38 1.38 3.34; Cl 1.39 -1.39 3.34"}, "saddle of the hop in the easiest direction, whose barrier isn't given": {"nearest_neighbours_A": "1 Si at 2.25, 1 Si at 2.30, 1 Si at 2.31", "height_over_the_clean_slab's_outermost_atom_A": -2.2, "most_displaced_atom_of_the_slab": "Si, by 0.13 Å", "adatom's_Bader_charge_e": -0.78, "adatom's_Hirshfeld_moment_muB": 0.51, "cell's_moment_muB": 1.0, "highest_filled_and_lowest_empty_level_at_the_sampled_k_points_from_the_vacuum_eV": {"r²SCAN+rVV10": [-5.93, -5.38], "HSE06+D3(BJ)": [-6.3, -5.02]}, "adatom's_rough_share_of_the_motion_along_the_path": 0.86, "atoms_around_the_adatom_A": "Rh 0.00 0.00 0.00; Si 0.00 0.00 -2.25; Si 1.50 -1.50 -0.89; Si -1.50 1.50 -0.89; Si 0.54 -3.28 0.29; Si 3.28 -0.54 0.29; Si -3.28 0.54 0.29; Si -0.54 3.28 0.29; Cl 2.68 -0.02 2.21; Cl 0.02 -2.68 2.21; Cl -2.69 0.03 2.21; Cl -0.03 2.69 2.21; Si -1.36 -1.36 -3.62; Si 1.36 1.36 -3.62"}, "saddle of the hop in another direction, whose barrier isn't given": {"nearest_neighbours_A": "1 Si at 2.27, 1 Si at 2.31, 1 Si at 2.40, 1 Cl at 2.54", "height_over_the_clean_slab's_outermost_atom_A": -0.91, "most_displaced_atom_of_the_slab": "Cl, by 0.54 Å", "adatom's_Bader_charge_e": -0.45, "adatom's_Hirshfeld_moment_muB": 0.54, "cell's_moment_muB": 1.0, "highest_filled_and_lowest_empty_level_at_the_sampled_k_points_from_the_vacuum_eV": {"r²SCAN+rVV10": [-5.61, -5.08], "HSE06+D3(BJ)": [-5.93, -4.71]}, "adatom's_rough_share_of_the_motion_along_the_path": 0.61, "atoms_around_the_adatom_A": "Rh 0.00 0.00 0.00; Si 1.71 1.07 -1.05; Si -1.44 -1.51 -1.00; Si 0.59 -0.66 -2.23; Cl -1.05 -2.05 1.06; Cl 2.41 0.78 0.95; Si -0.30 2.59 -0.94; Si -3.17 0.11 -1.05; Cl -0.73 3.15 1.01; Si -2.12 1.85 -2.23; Si -0.78 0.57 -3.69; Cl -3.66 0.66 0.88"}, "other site 1": {"nearest_neighbours_A": "1 Si at 2.21, 2 Si at 2.27", "height_over_the_clean_slab's_outermost_atom_A": -1.04, "most_displaced_atom_of_the_slab": "Cl, by 0.40 Å", "adatom's_Bader_charge_e": -1.03, "adatom's_Hirshfeld_moment_muB": 0.3, "cell's_moment_muB": 1.0, "highest_filled_and_lowest_empty_level_at_the_sampled_k_points_from_the_vacuum_eV": {"r²SCAN+rVV10": [-5.45, -4.94]}, "atoms_around_the_adatom_A": "Rh 0.00 0.00 0.00; Si 0.01 -0.01 -2.21; Si 0.81 1.99 -0.74; Si -1.99 -0.81 -0.74; Cl -1.66 -1.45 1.30; Cl 1.44 1.66 1.30; Si -0.90 3.66 -0.86; Si -3.66 0.90 -0.86; Si 1.40 -1.40 -3.45; Si -1.35 1.35 -3.55"}, "other site 2": {"nearest_neighbours_A": "1 Si at 2.23, 1 Si at 2.29, 1 Si at 2.52, 1 Si at 2.58", "height_over_the_clean_slab's_outermost_atom_A": -2.42, "most_displaced_atom_of_the_slab": "Cl, by 0.73 Å", "adatom's_Bader_charge_e": -0.77, "adatom's_Hirshfeld_moment_muB": 0.36, "cell's_moment_muB": 1.0, "highest_filled_and_lowest_empty_level_at_the_sampled_k_points_from_the_vacuum_eV": {"r²SCAN+rVV10": [-5.76, -5.26]}, "atoms_around_the_adatom_A": "Rh 0.00 0.00 0.00; Si 2.08 -0.50 -0.62; Si 0.45 0.83 -2.09; Si 0.89 -2.27 0.63; Si -0.85 2.32 -0.75; Cl -1.73 0.47 2.07; Si -2.65 1.33 0.37; Si -0.80 -3.25 -0.69; Si -2.19 -1.86 -2.02; Cl 0.55 -2.24 2.68; Si -0.89 -0.51 -3.46; Si -3.62 -0.43 -0.81; Si 3.87 0.37 0.57; Si 0.00 4.13 0.50"}, "rearranged structure": {"place": "beneath the surface", "nearest_neighbours_A": "1 Si at 2.33, 2 Si at 2.37, 2 Si at 2.43, 1 Si at 2.53", "height_over_the_clean_slab's_outermost_atom_A": -3.36, "most_displaced_atom_of_the_slab": "Cl, by 0.20 Å", "adatom's_Bader_charge_e": -0.82, "adatom's_Hirshfeld_moment_muB": 0.0, "atoms_around_the_adatom_A": "Rh 0.00 0.00 0.00; Si -1.27 1.26 1.50; Si 0.59 2.29 0.17; Si -2.29 -0.59 0.17; Si -0.83 -2.04 -1.02; Si 2.04 0.83 -1.02; Si 0.54 -0.54 -2.41; Si 3.40 -0.62 0.23; Si 0.62 -3.40 0.23; Si 2.41 -2.41 1.42; Cl -0.91 0.91 3.49; Si -0.77 3.53 -1.27; Si -3.53 0.77 -1.27; Si -2.14 2.15 -2.57; Si -0.77 0.78 -3.87"}}, "in_the_other_searches": {"rev-vdW-DF2": {"lowest site": {"nearest_neighbours_A": "2 Si at 2.37, 1 Si at 2.56, 1 Si at 2.74, 1 Si at 2.75, 2 Si at 2.76", "size_of_the_adatom's_moment_muB": 0.37}, "saddle of the easiest hop": {"nearest_neighbours_A": "1 Si at 2.26, 2 Si at 2.31", "size_of_the_adatom's_moment_muB": 0.0}}, "PBEsol": {"lowest site": {"nearest_neighbours_A": "1 Si at 2.25, 1 Si at 2.31, 1 Si at 2.49, 1 Si at 2.57, 1 Cl at 2.60", "size_of_the_adatom's_moment_muB": 0.28}, "saddle of the easiest hop": {"nearest_neighbours_A": "2 Si at 2.21", "size_of_the_adatom's_moment_muB": 0.55}}}, "clean_surface": {"band_edges_on_a_Γ_centred_2x2_mesh_from_the_vacuum_eV": {"r²SCAN+rVV10": [-6.15, -4.9], "HSE06+D3(BJ)": [-6.49, -4.8]}, "the_same_at_the_k_points_of_the_adatom's_runs,_which_can_miss_the_edges": {"r²SCAN+rVV10": [-6.22, -4.71], "HSE06+D3(BJ)": [-6.55, -4.6]}}, "free_atom": {"moment_muB": {"r²SCAN+rVV10": 3.0, "rev-vdW-DF2": 3.0, "PBEsol": 3.0, "HSE06+D3(BJ)": 3.0}}, "notes_on_the_results": {"doubts": ["In PBEsol another search's lowest site relaxed into a rearranged structure, 0.71 eV under its own. So its barriers are those of a metastable adatom.", "The search in r²SCAN+rVV10 ended with a site or path that DFT hadn't converged and that might change a barrier.", "The search met a structure in which the atom has gone beneath the surface, or displaced or reacted with its atoms, and which is 0.26 eV lower in r²SCAN+rVV10, 0.28 eV lower in rev-vdW-DF2 and 0.71 eV lower in PBEsol. So any barriers are those of a metastable adatom, and the barrier to that structure, which wasn't calculated, may be lower.", "In r²SCAN+rVV10, rev-vdW-DF2 and PBEsol a path between sites that is lower than the hop leads down into a rearranged structure, on the corrected potential. It wasn't counted as a hop, so the atom may well sink or react before it hops, and no rates are given.", "At the stationary point that is probably a saddle the atom lies within the top layers, with six or more of their atoms around it, so it is no ordinary adatom.", "In r²SCAN+rVV10 the rearranged structure has partly filled or nearly touching levels, so the energy and moment there may depend on the cell and the k-mesh, and no polaron was sought."]}, "run_times": ["r²SCAN+rVV10 relaxation of a clean slab (80 atoms): 61 s on 16 vCPUs (AMD EPYC).", "search for sites and paths on the learned potential PET-MAD-S v1.6.0 (81 atoms): 451 s on 8 vCPUs (Intel Xeon).", "r²SCAN+rVV10 single points that steer the search in the DFT code, 17 runs (81 atoms): 62 to 658 s each on 16 vCPUs (AMD EPYC, AMD EPYC 9755, Intel Xeon).", "search for sites and paths on the learned potential PET-MAD-S v1.6.0, corrected to the DFT points so far, 24 runs (81 atoms): 269 to 2,403 s each on 8 vCPUs (AMD EPYC, Intel Xeon).", "r²SCAN+rVV10 points that settle a minimum, and its search for lower states, in the DFT code, 7 runs (81 atoms): 230 to 680 s each on 16 vCPUs (AMD EPYC, Intel Xeon, Intel Xeon 6975P-C).", "r²SCAN+rVV10 points that settle a saddle, and its search for lower states, in the DFT code, 10 runs (81 atoms): 116 to 864 s each on 16 vCPUs (AMD EPYC, AMD EPYC 9755, Intel Xeon).", "search for sites between the caps, on the learned potential PET-MAD-S v1.6.0 (81 atoms): 86 s on 16 vCPUs (AMD EPYC).", "search for sites between the caps, on the learned potential PET-OMat-S v1.0.0 (81 atoms): 74 s on 16 vCPUs (AMD EPYC).", "r²SCAN+rVV10 single point of a clean slab, with the search for lower states, in the DFT code (80 atoms): 48 s on 16 vCPUs (AMD EPYC).", "r²SCAN+rVV10 states of a free atom in the DFT code (1 atoms): 51 s on 8 vCPUs (AMD EPYC).", "r²SCAN+rVV10 single point of a clean slab, for its band edges, in the DFT code (80 atoms): 9 s on one H200.", "r²SCAN+rVV10 single points for the adatom's vibrations in the DFT code, 3 runs (81 atoms): 190 to 236 s each on 16 vCPUs (AMD EPYC, Intel Xeon).", "rev-vdW-DF2 relaxation of a clean slab, 2 runs (80 atoms): 29 to 65 s each on 16 vCPUs (AMD EPYC).", "rev-vdW-DF2 single point of a clean slab, with the search for lower states, in the DFT code (80 atoms): 61 s on 16 vCPUs (AMD EPYC).", "rev-vdW-DF2 states of a free atom in the DFT code (1 atoms): 38 s on 8 vCPUs (AMD EPYC).", "rev-vdW-DF2 points that settle a saddle, and its search for lower states, in the DFT code, 5 runs (81 atoms): 120 to 715 s each on 16 vCPUs (Intel Xeon).", "rev-vdW-DF2 points that settle a minimum, and its search for lower states, in the DFT code, 4 runs (81 atoms): 166 to 979 s each on 16 vCPUs (AMD EPYC, Intel Xeon, Intel Xeon 6975P-C).", "rev-vdW-DF2 single points that steer the search in the DFT code, 5 runs (81 atoms): 87 to 314 s each on 16 vCPUs (AMD EPYC, Intel Xeon).", "PBEsol relaxation of a clean slab, 2 runs (80 atoms): 17 to 48 s each on 16 vCPUs (AMD EPYC).", "PBEsol single point of a clean slab, with the search for lower states, in the DFT code (80 atoms): 51 s on 16 vCPUs (AMD EPYC).", "PBEsol states of a free atom in the DFT code (1 atoms): 18 s on 8 vCPUs (AMD EPYC).", "PBEsol points that settle a saddle, and its search for lower states, in the DFT code, 8 runs (81 atoms): 94 to 1,055 s each on 16 vCPUs (AMD EPYC, Intel Xeon).", "PBEsol points that settle a minimum, and its search for lower states, in the DFT code, 6 runs (81 atoms): 111 to 540 s each on 16 vCPUs (AMD EPYC, Intel Xeon, Intel Xeon 6975P-C).", "PBEsol single points that steer the search in the DFT code, 11 runs (81 atoms): 50 to 395 s each on 16 vCPUs (AMD EPYC, Intel Xeon).", "HSE06+D3(BJ) single point of a clean slab, with the search for lower states, in the DFT code (80 atoms): 27 s on one H200.", "HSE06+D3(BJ) states of a free atom in the DFT code (1 atoms): 57 s on 8 vCPUs (AMD EPYC).", "HSE06+D3(BJ) single point of a clean slab, for its band edges, in the DFT code (80 atoms): 8 s on one H200.", "HSE06+D3(BJ) single points, with the search for lower states, in the DFT code (81 atoms): 91 s on one H100.", "PBEsol points that settle a minimum, and its search for lower states, in the DFT code (81 atoms): 52 s on one H100."]}